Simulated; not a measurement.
{"formula": "La8As3NTe4", "space_group": "R-3m", "property": "optical response and colour of a metal", "method": {"name": "r²SCAN+rVV10", "program": "dft", "known_error": "In our tests on 21 metals, its reflectance near 633 nm missed the measured one by 4 percentage points in the median, but by 19 to 28 in copper, TiN and AuAl₂, and in an earlier test by 38 in VN."}, "notes": ["The spectrum is that of independent particles, without local fields or spin–orbit coupling. The free electrons' damping isn't calculated, but taken as 0.1 eV. The transitions between bands are smeared by 0.1 eV, and their lifetimes, which would smooth peaks and dips, are left out.", "A reflectance is a flat surface's at normal incidence, and the colour is that of its mirror reflection in daylight. They and ε are means over polarisations. The film is free-standing and has that mean ε, and the sunlight is AM1.5G. The sphere is far smaller than the wavelength, and a value for a range is a mean over photon energy.", "r²SCAN+rVV10 misplaces the f levels of La, so the transitions from or to them are unreliable.", "The lowest plasmon is taken as the first energy at which ε₁ rises through zero with an ε₂ under 2, or under 5 if that zero is sharp. The strongest peak of energy loss can lie far higher. Over 8 eV ε₁ often grazes zero, so the plasmon can be many eV wide, and another zero could have counted. Its energy hasn't been tested against measurement."], "structure": {"cell": {"a": 8.657, "c": 22.177}, "sites": [["La", "6c", 0, 0, 0.2414], ["La", "18h", 0.1552, 0.8448, 0.5697], ["As", "9d", 0.5, 0, 0.5], ["N", "3b", 0, 0, 0.5], ["Te", "3a", 0, 0, 0], ["Te", "9e", 0.5, 0, 0]], "relaxed_in": "r²SCAN+rVV10", "starting_structure": "a calculated one from the Alexandria database"}, "values": {"unscreened_plasma_energy_of_free_electrons_eV": 2.64, "least_unscreened_plasma_energy_over_polarisations_eV": 2.07, "polarisation_of_plasmon_and_onset": "across c", "lowest_plasmon_eV": 10.56, "interband_onset_eV": null, "reflectance_percent": {"450 nm": 27, "550 nm": 28, "633 nm": 22, "650 nm": 21}, "permittivity_at_633_nm": {"ε1": 7.2, "ε2": 2.4}, "interband_ε2": {"0.5 eV": 21, "0.75 eV": 13, "1 eV": 8.2, "1.25 eV": 5.7, "1.5 eV": 2.7, "2 eV": 2.6, "3 eV": 6.3, "5 eV": 8.9}, "colour_CIELAB": {"L*": 59, "a*": -5, "b*": -1, "C*": 5}, "sunlight_absorbed_by_an_opaque_piece_percent": 67, "daylight_through_a_10_nm_film_percent": 59, "width_of_hyperbolic_range_eV": 0.0, "absorption_of_a_small_sphere_in_water_um2_per_um3": {"400 to 700 nm": 7.7, "700 to 1350 nm": 14}, "mean_interband_ε2_from_800_to_2500_nm": 9.0}, "ground_state": {"method": "r²SCAN+rVV10", "program": "dft", "energy_above_hull_meV_per_atom": 76, "magnetic_order": "none"}, "notes_on_the_results": {"notes": ["The free electrons' plasma energy is 2.64 eV (2.9 across c and 2.1 along c). The plasmon is given for light polarised across c, where the crystal conducts best. That polarisation's ε₁ first rises through zero at 1.43 eV, but with an ε₂ of 2.7 that is too damped to count as a plasmon. With such a loss a zero counts only if its width is under a fifth of its energy, and this one's width is 0.38 eV. The lowest zero that is sharp, or has little loss, is the plasmon at 10.56 eV.", "Up to 8 eV, the mean ε₂ of the transitions between bands has a local peak of 10 at 4.0 eV. For light polarised across c, the ε₂ of the transitions between bands is already over 1 at 0.3 eV, the lowest energy that is looked at, so no onset is given. A clear window, in which it stays under 1 just above the plasmon, is looked for only where the plasmon lies under 5 eV.", "Between 0.5 and 5 eV, a small sphere of it in water absorbs with its most prominent peak at 1.31 eV, where its cross-section for each volume is 25 μm² per μm³ and ε is −1.8 + 3.8i for the polarisation that absorbs most. By 5 eV that cross-section has risen further, to 41. The sphere's plasmon needs ε₁ near −3.5 and a small ε₂.", "From 0.71 eV to 1.22 eV, ε₁ is negative for one polarisation and positive for another, and that is the widest of several such stretches. But to count as hyperbolic it has to be larger in size than ε₂ in both, and no such range is 0.05 eV wide. Within that stretch it comes nearest at 1.04 eV, where ε is −6.9 + 7.4i across c and 5.1 + 11i along c."]}, "run_times": {"this_property": ["r²SCAN+rVV10 single point with independent-particle optics (16 atoms, 5×5×5 k-mesh, 327 bands, k·p interpolation between the k-points): 53 s on 16 vCPUs (AMD EPYC)."]}}